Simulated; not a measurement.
{"formula": "Ag3NSeO3", "space_group": "R3c", "property": "Seebeck coefficient against doping and temperature", "of": {"carriers": "holes"}, "method": {"name": "Boltzmann equation at a constant relaxation time, on HSE06's bands with spin–orbit coupling, as our own script fitted them to its levels and r²SCAN's", "program": "The DFT code and BoltzTraP2 26.3.1", "known_error": "In our tests on 16 doped crystals with gaps under 1 eV in r²SCAN, it missed 66 measured coefficients by 20 μV/K in the median, and nine in ten by under 70."}, "notes": ["BoltzTraP2 interpolated the bands from 135 k-points that symmetry leaves distinct, and misses further points near the edges by about 1 meV.", "Each mass is that of one parabolic band with as many holes and the same conductivity or Seebeck coefficient.", "The values without an axis are for grains of all orientations side by side.", "While one sign of carrier conducts, the coefficient depends on how the relaxation time changes with energy, and not on its length. The second set of values has scattering in proportion to the density of states, which in doped crystals missed measurements by more, nearly always falling short, and sometimes had the wrong sign.", "Doping only moves the Fermi level in the static crystal's bands, which is crude at 10²¹ per cm³. Phonon drag and polarons are left out, and whether the crystal can be so doped or so heated isn't calculated.", "The remaining notes are on the crystal's structure and ground state.", "r²SCAN puts Cu's and Ag's filled d levels too high, so such a compound's gap is typically 0.8 to 1.5 eV too narrow, and can close."], "caution": "Some of these results are doubtful; see the notes after them.", "values": {"net_doping_per_cm3": [1e+18, 1e+19, 1e+20, 1e+21], "seebeck_coefficient_microvolt_per_K": {"300 K": [689, 491, 296, 123], "600 K": [762, 564, 366, 171], "900 K": [797, 599, 400, 203]}, "seebeck_coefficient_with_scattering_by_density_of_states_microvolt_per_K": {"300 K": [620, 422, 229, 79], "600 K": [718, 520, 323, 138], "900 K": [764, 568, 370, 177]}, "seebeck_coefficient_by_axis_microvolt_per_K": {"a": {"300 K": [685, 487, 292, 121], "600 K": [760, 562, 364, 169], "900 K": [796, 598, 399, 202]}, "c": {"300 K": [693, 495, 300, 125], "600 K": [766, 567, 369, 174], "900 K": [799, 600, 402, 204]}}, "conductivity_over_relaxation_time_1e18_per_ohm_m_s": {"300 K": [0.014, 0.14, 1.4, 12], "600 K": [0.01, 0.1, 1.0, 9.1], "900 K": [0.0079, 0.079, 0.78, 7.1]}, "conductivity_over_relaxation_time_by_axis_1e18_per_ohm_m_s": {"a": {"300 K": [0.012, 0.12, 1.2, 9.5], "600 K": [0.0084, 0.084, 0.83, 7.3], "900 K": [0.0064, 0.064, 0.63, 5.7]}, "c": {"300 K": [0.019, 0.19, 1.9, 16], "600 K": [0.014, 0.14, 1.4, 13], "900 K": [0.011, 0.11, 1.1, 10]}}, "fermi_level_below_the_valence_band_top_eV": {"300 K": [-0.14, -0.09, -0.02, 0.06], "600 K": [-0.35, -0.23, -0.11, 0.02], "900 K": [-0.58, -0.4, -0.22, -0.03]}, "conductivity_mass_in_electron_masses": {"300 K": [2.0, 2.0, 2.0, 2.4], "600 K": [2.7, 2.7, 2.8, 3.1], "900 K": [3.6, 3.6, 3.6, 3.9]}, "seebeck_mass_in_electron_masses": {"300 K": [4.5, 4.5, 4.6, 4.6], "600 K": [4.0, 4.0, 4.0, 3.7], "900 K": [3.5, 3.5, 3.5, 3.3]}, "highest_power_factor_over_relaxation_time_1e10_W_per_m_K2_s": {"300 K": 19, "600 K": 27, "900 K": 29}, "doping_at_that_power_factor_per_cm3": {"300 K": 6e+20, "600 K": 8e+20, "900 K": 1e+21}, "seebeck_coefficient_at_that_power_factor_microvolt_per_K": {"300 K": 160, "600 K": 187, "900 K": 203}, "gap_of_these_bands_eV": 1.84}, "structure": {"cell": {"a": 8.462, "c": 11.555}, "sites": [["Ag", "18b", 0.0609, 0.2614, 0], ["N", "6a", 0, 0, 0.068], ["Se", "6a", 0, 0, 0.2174], ["O", "18b", 0.0733, 0.2086, 0.2726]], "relaxed_in": "r²SCAN", "starting_structure": "a measured one from the Crystallography Open Database"}, "ground_state": {"method": "r²SCAN", "program": "dft", "energy_above_hull_meV_per_atom": 327, "magnetic_order": "none"}, "notes_on_the_results": {"notes": ["The bands are r²SCAN's, corrected by a fit to HSE06's own levels at 36 k-points. Near the edges the fit misses a point that is left out of it by about 1 meV, on average.", "The bands have a gap of 1.84 eV, against a gap of 0.93 eV in r²SCAN with spin–orbit coupling.", "Within 0.3 eV of their top, the valence bands have maxima at the zone-boundary point k = (0, 0.5, 1) (3 valleys), at a point near k = (0, 0, 0.5) (2 valleys, with one spin, 0.20 eV lower) and at a point near k = (0, 0, 0.5) (2 valleys, with one spin, 0.21 eV lower). Here k is in the reciprocal axes of the conventional cell. Valleys with a barrier of under 15 meV between them count as one. Where the coupling parts the spins, a valley that is named for a point may lie beside it.", "The highest power factor is sought among the dopings of 10¹⁷ to 10²¹ per cm³ that give the coefficient the carriers' own sign, and leave the Fermi level within 0.5 eV of the gap. At 900 K it is still rising at one of those limits."]}, "run_times": {"this_property": ["r²SCAN+SOC single point with band energies, 7 runs (16 atoms, 108 k-points): from 23 s (bands at 6 k-points) to 54 s (bands at 61 k-points) on 16 vCPUs (AMD EPYC), summing to 4.0 min.", "Gaussian-process model of a hybrid's correction to the bands, 3 runs: 1 to 2 s each on 4 vCPUs (AMD EPYC), summing to 4 s.", "HSE06+SOC single point with band energies, 5 runs (16 atoms, 3×3×3 k-mesh, bands at 6 k-points, light settings): 2.0 to 2.8 min each on 32 vCPUs (AMD EPYC), summing to 12 min.", "BoltzTraP2, band interpolation and Boltzmann transport (16 atoms, 14 bands, 135 irreducible k-points): 4 s on 4 vCPUs (AMD EPYC).", "BoltzTraP2, band interpolation and search for valleys (16 atoms, 14 bands, 135 irreducible k-points): 3 s on 4 vCPUs (AMD EPYC).", "Together these used 7.5 vCPU-hours."]}}